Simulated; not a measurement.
{"formula": "Cu2Fe3PdO8", "space_group": "R-3m", "property": "magnetic ground state among collinear orders", "method": {"name": "r²SCAN+U (U = 2.5 eV on Fe)", "program": "dft", "known_error": "On oxides and halides with a U in our tests, it told rightly whether a magnet has a net moment or is an antiferromagnet in 158 of 184, missed measured ordered moments by 0.3 μB on average, and gave an order to 10 of 11 that really have none. Its competing phases and elements may have used any of our builds. Put on one zero, their energies agreed within 0.13 meV per atom in nine of ten, but about one magnetic run in fifty ended in another state."}, "notes": ["The moments are spins alone, and a site's is that within a sphere whose radius is about 0.4 of its atom's shortest bond.", "A label such as O1 counts that element's sites, in the structure's order.", "r²SCAN binds monovalent Cu in oxides too weakly against divalent Cu and the metal, by about 0.1 eV for each Cu atom in our test against measurement. So it makes Cu₂O unstable against CuO and Cu, though the real one is stable."], "caution": "Some of these results are doubtful; see the notes after them.", "structure": {"cell": {"a": 5.968, "c": 14.724}, "sites": [["Cu", "6c", 0, 0, 0.3716], ["Fe", "9d", 0.5, 0, 0.5], ["Pd", "3a", 0, 0, 0], ["O", "6c", 0, 0, 0.2366], ["O", "18h", 0.1543, 0.8457, 0.0865]], "relaxed_in": "r²SCAN+U (U = 2.5 eV on Fe)", "starting_structure": "a calculated one, made by putting other elements into a structure from the Materials Project or the Crystallography Open Database and relaxing it with the learned potential PET-OMat"}, "values": {"magnetic_order": "antiferromagnetic", "kind_of_order_is_decided_in_this_method": false, "net_moment_μB_per_formula_unit": 0.0, "site_moments_μB": {"Cu": [0.32, -0.32], "Fe": [3.96, -3.96, 3.93, -3.93], "O1": [0.11, -0.11], "O2": [0.17, -0.17, 0.03, -0.03]}, "list_of_orders": [{"order": "Cu opposed to Fe (spins opposed in none of the Fe–Fe pairs at 2.98 Å, all of the Cu–Fe pairs at 3.48 Å and all at 3.54 Å)", "energy_meV_per_magnetic_atom": -12.9}, {"order": "spins opposed in 2/3 of the Fe–Fe pairs at 2.98 Å, 2/3 of the Cu–Fe pairs at 3.48 Å and 2/3 at 3.54 Å", "energy_meV_per_magnetic_atom": -10.6}, {"order": "the ground state's order (spins opposed in 2/3 of the Fe–Fe pairs at 2.98 Å, 1/3 of the Cu–Fe pairs at 3.48 Å and 2/3 at 3.54 Å)", "energy_meV_per_magnetic_atom": -9.3}, {"order": "parallel spins (0.5 μB on Cu)", "energy_meV_per_magnetic_atom": 0}]}, "ground_state": {"method": "r²SCAN+U", "program": "dft", "energy_above_hull_meV_per_atom": 94}, "notes_on_the_results": {"notes": ["By their coarse meshes of k-points, the list's energies can be several meV off.", "The magnetic order is undecided, since the lowest states are too close to rank with confidence. One of them has a net moment of 4.0 μB per formula unit, and the values are for another. Spins are opposed in 2/3 of the Fe–Fe pairs at 2.98 Å and in 1/3 of the Cu–Fe pairs at 3.47 Å.", "This is the lowest state found from 12 collinear starts. The list's distances and energies, per Cu or Fe atom, are from rougher runs with fewer k-points, on the structure relaxed from parallel spins. With the two compared states relaxed and with the full k-points, this state lies 17.0 meV per Cu or Fe atom below parallel spins. The order that is lowest in the list ends 3.4 meV per Cu or Fe atom above this one. The list leaves out further states, from −8.7 up.", "In its magnetic order, a distortion strains the crystal by up to 2.3% and shifts atoms by up to 0.05 Å, which is averaged out in the structure that is given. Before that averaging, 1/3 of Fe has 6 O (2 at 1.99 and 4 at 2.05 Å) and 2/3 has 6 O (2 at 2.02, 2 at 2.03 and 2 at 2.04 Å).", "The electrons with a U may settle in several states, and this is the lowest that a search found in this cell.", "The crystal comes out as a metal with its U, which suits insulators: a U favours moments, and an order of charges or orbitals that would open a gap can be missed."]}}